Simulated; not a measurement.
{"formula": "Mg2Pd3Sb2", "space_group": "R3m", "property": "orbital make-up of the electronic states", "method": {"name": "r²SCAN, with Löwdin's projections of the states", "program": "our DFT code", "known_error": "In our tests on 61 crystals, our DFT code and VASP agreed within 0.05 eV on a centre and 1 point on a share nine times in ten, but another choice of orbitals often changes a share by 10 to 60% of itself, and typically moves a centre by 0.1 eV, or by 0.3 for an early metal's d and 0.7 for a metal's p."}, "notes": ["Our DFT code projects the states on free atoms' orbitals, made orthogonal by Löwdin's method, and our own script averages over energy, so counts and shares are approximate.", "A shell's centre is the mean energy of the middle 80% of its filled states, over all its element's atoms, and its marks are the means around their 10% and 90% points. Its count includes its share of the bonds, so a formally empty shell has one too.", "Energies are from the Fermi level, and states are counted down to −12 eV, or −17 for Sb 5s and Sb 5p. A shell may have gaps between its marks, so its centre is a mean and needn't be a level. Weight in a distant band can pull a mark far out, and the centre too.", "Densities of states are of both spins, and are converged to about 5%, except beside narrow peaks and in dips. Those at the Fermi level are averaged over about 0.1 eV, so beside a steep edge they take in its tail.", "The rest of the states lies in shells that aren't named, such as most elements' outer s, or in no orbital, as between the atoms. Most metals' empty p shells aren't projected on, so their neighbours' counts and shares take in part of that weight.", "These states are calculated without spin–orbit coupling, which would split Sb 5p."], "values": {"filled_shells": {"Pd 4d": {"electrons_per_atom": 9.5, "centre_eV": -3.42, "lower_mark_eV": -5.0, "upper_mark_eV": -1.8}, "Sb 5s": {"electrons_per_atom": 1.7, "centre_eV": -9.95, "lower_mark_eV": -11.1, "upper_mark_eV": -3.2}, "Sb 5p": {"electrons_per_atom": 3.9, "centre_eV": -3.71, "lower_mark_eV": -6.1, "upper_mark_eV": -0.6}}, "states_at_the_fermi_level_per_eV_per_atom": 0.39, "mean_states_per_eV_per_atom_in_ranges_from_the_fermi_level": {"−1.5 to 0 eV": 0.41, "−0.3 to 0 eV": 0.43, "0 to 0.3 eV": 0.36, "0 to 1.5 eV": 0.19}, "shares_at_the_fermi_level_percent": {"Sb 5p": 48, "Pd 4d": 30, "Sb 5s": 5, "the rest": 16}, "states_at_the_fermi_level_per_eV_per_atom_of_its_element": {"Pd 4d": 0.28, "Sb 5s": 0.074, "Sb 5p": 0.66}}, "structure": {"cell": {"a": 4.542, "c": 22.038}, "sites": [["Mg", "3a", 0, 0, 0], ["Mg", "3a", 0, 0, 0.4896], ["Pd", "3a", 0, 0, 0.1221], ["Pd", "3a", 0, 0, 0.6198], ["Pd", "3a", 0, 0, 0.8716], ["Sb", "3a", 0, 0, 0.2485], ["Sb", "3a", 0, 0, 0.7434]], "relaxed_in": "r²SCAN", "starting_structure": "a calculated one from the Open Quantum Materials Database"}, "ground_state": {"method": "r²SCAN", "program": "our DFT code", "energy_above_hull_meV_per_atom": 27, "magnetic_order": "none"}, "notes_on_the_results": {"notes": ["Within 1.5 eV of the Fermi level the density of states, per eV and atom and averaged over about 0.1 eV, is highest (0.57) at −0.75 eV. It stays above half of that from −0.97 to +0.38 eV. Within 1.5 eV of the Fermi level it is lowest (0.070) at +1.35 eV."]}, "run_times": {"this_property": ["Our DFT code, r²SCAN single point with density of states (7 atoms, 9×9×9 k-mesh, 17×17×17 k-mesh for the density of states): 37 s on 16 vCPUs (AMD EPYC)."]}}